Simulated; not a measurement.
{"formula": "CsLa(SeO4)2", "space_group": "P-3", "property": "effective masses", "method": {"name": "r²SCAN without spin–orbit coupling or phonons, as the bare bands' conductivity masses, averaged over each edge's carriers at 300 K", "program": "The DFT code and BoltzTraP2 26.3.1", "known_error": "We have no test on bands as narrow as its holes', whose masses depend strongly on the functional, and whose real carriers often hop as small polarons, while in our tests the electrons' masses of 12 semiconductors were 8% off HSE06's."}, "notes": ["A carrier's mass is the harmonic mean over directions.", "The distance to the next band is the least at one k-point, among the states within 0.1 eV of the edge.", "The remaining notes are on the crystal's structure and ground state.", "The gap in r²SCAN is typically 20 to 30% too narrow, by our tests."], "structure": {"cell": {"a": 5.617, "c": 9.042}, "sites": [["Cs", "1a", 0, 0, 0], ["La", "1b", 0, 0, 0.5], ["Se", "2d", "1/3", "2/3", 0.2676], ["O", "2d", "1/3", "2/3", 0.089], ["O", "6g", 0.0908, 0.3682, 0.3333]], "relaxed_in": "r²SCAN", "starting_structure": "a calculated one from the Alexandria database"}, "values": {"electron_mass_mₑ": 0.78, "electron_masses_by_direction_mₑ": {"in the ab plane": 0.8, "along c": 0.74}, "electron_density_of_states_mass_mₑ": 0.74, "effective_density_of_conduction_states_at_300_K_per_cm3": 1.6e+19, "conduction_bottom_at": "Γ", "distance_to_the_next_conduction_band_eV": 0.56, "hole_mass_mₑ": 5.2, "hole_masses_by_direction_mₑ": {"in the ab plane": 5.4, "along c": 4.7}, "hole_density_of_states_mass_mₑ": 8.8, "effective_density_of_valence_states_at_300_K_per_cm3": 6.5e+20, "valence_top_at": "Γ", "distance_to_the_next_valence_band_eV": 0.0}, "ground_state": {"method": "r²SCAN", "program": "dft", "energy_above_hull_meV_per_atom": 45, "magnetic_order": "none"}, "notes_on_the_results": {"notes": ["Two bands meet at the valence top, to within 5 meV.", "The remaining notes are on the crystal's structure and ground state.", "The crystal lies 45 meV per atom above another structure of this formula, one built by analogy with a form of RbLaSe₂O₈, in space group P2_1/c."]}, "run_times": {"this_property": ["r²SCAN single point with band energies (12 atoms, 48 k-points, bands at 52 k-points): 13 s on 4 vCPUs (Intel Xeon).", "r²SCAN single point with band energies, 4 runs (12 atoms, 48 k-points): from 8 s (bands at 133 k-points) to 13 s (bands at 320 k-points) on 16 vCPUs, summing to 42 s.", "BoltzTraP2, band interpolation and Boltzmann transport (12 atoms, 8 bands, 439 irreducible k-points): 8 s on 4 vCPUs (AMD EPYC).", "Together these used 13 vCPU-minutes."]}}